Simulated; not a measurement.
{"formula": "CrF2", "space_group": "P2_1/c", "property": "orbital make-up of the electronic states", "method": {"name": "r²SCAN+U (U = 1 eV on Cr), with Löwdin's projections of the states", "program": "our DFT code", "known_error": "In our tests on eleven compounds of Cr to Ni, VASP's U, which acts on other orbitals than our DFT code's, gave the d states 1 to 9 points more of the valence edge, in one made the lowest empty state another band's, and moved the d states' centre up by up to 0.4 eV and the anion's p down by up to 0.6 in the five where those were compared, while another choice of orbitals often changes a share by 10 to 60% of itself."}, "notes": ["Our DFT code projects the states on free atoms' orbitals, made orthogonal by Löwdin's method, and our own script averages over energy, so counts and shares are approximate.", "A shell's centre is the mean energy of the middle 80% of its filled states, over all its element's atoms, and its marks are the means around their 10% and 90% points. Its count includes its share of the bonds, so a formally empty shell has one too.", "What a shell has below the lowest energy that is counted, as in the 2s bands of N, O and F, is left out, so its count can be short.", "Energies are from the valence-band top, and states are counted down to −12 eV. A shell may have gaps between its marks, so its centre is a mean and needn't be a level. Weight in a distant band can pull a mark far out, and the centre too.", "The U lowers the filled states of the shell that it acts on and raises the empty ones, so these figures depend on its size.", "The shares of the highest filled and the lowest empty state are means over any states that are degenerate with them. Those within 0.3 eV can differ, since a flatter band nearby can outweigh that state.", "The rest of the states lies in shells that aren't named, such as most elements' outer s, or in no orbital, as between the atoms. Most metals' empty p shells aren't projected on, so their neighbours' counts and shares take in part of that weight.", "The remaining notes are on the crystal's structure and ground state.", "In our tests on five chlorides and bromides, the gap in r²SCAN with a U was up to 1.5 eV too narrow. We have tested no fluoride, whose gap may be several eV too narrow.", "r²SCAN+U can choose the wrong magnetic order, or give one to a crystal that really has none."], "caution": "The crystal's structure or ground state is in some doubt; see the notes after the results.", "values": {"filled_shells": {"Cr 3d": {"electrons_per_atom": 4.3, "centre_eV": -1.65, "lower_mark_eV": -6.6, "upper_mark_eV": -0.2}, "F 2p": {"electrons_per_atom": 5.7, "centre_eV": -6.25, "lower_mark_eV": -7.5, "upper_mark_eV": -5.0}}, "shares_within_0.3_eV_of_the_valence_band_top_percent": {"Cr 3d": 81, "F 2p": 12, "the rest": 7}, "shares_within_0.3_eV_of_the_conduction_band_bottom_percent": {"Cr 3d": 83, "F 2p": 9, "the rest": 8}, "shares_of_the_highest_filled_state_percent": {"Cr 3d": 68, "F 2p": 19, "the rest": 14}, "shares_of_the_lowest_empty_state_percent": {"Cr 3d": 85, "F 2p": 6, "the rest": 8}, "other_spins_edge_below_the_valence_band_top_eV": 4.8, "other_spins_edge_above_the_conduction_band_bottom_eV": 0.65, "top_and_bottom_have_opposite_spins": false}, "structure": {"cell": {"a": 3.57, "b": 4.679, "c": 5.533, "beta": 122.04}, "sites": [["Cr", "2a", 0, 0, 0], ["F", "4e", 0.2473, 0.1969, 0.7949]], "relaxed_in": "r²SCAN+U (U = 1 eV on Cr)", "starting_structure": "a measured one from the Crystallography Open Database"}, "ground_state": {"method": "r²SCAN+U", "program": "our DFT code", "energy_above_hull_meV_per_atom": 14, "magnetic_order": "ferromagnetic"}, "notes_on_the_results": {"notes": ["The remaining notes are on the crystal's structure and ground state.", "The lowest calculated mixture of competing phases rests on the fitted energy of Cr, with which that metal's compounds are usually off by 0.1 eV for each of its atoms, and seldom by over 0.3. Alloys and other metal-rich compounds of Cr are left out in r²SCAN+U, and one of them might lower the mixture.", "The electrons with a U may settle in several states, and this is the lowest that a search found in this cell."]}, "run_times": {"this_property": ["Our DFT code, r²SCAN+U single point with density of states (6 atoms, 252 k-points, 2,304-point k-mesh for the density of states, spin-polarised): 18 s on 16 vCPUs (AMD EPYC)."]}}